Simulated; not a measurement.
{"formula": "Sr3PdAs4", "space_group": "Immm", "property": "optical response and colour of a metal", "method": {"name": "r²SCAN+rVV10", "program": "dft", "known_error": "In our tests on 21 metals, its reflectance near 633 nm missed the measured one by 4 percentage points in the median, but by 19 to 28 in copper, TiN and AuAl₂, and in an earlier test by 38 in VN."}, "notes": ["The spectrum is that of independent particles, without local fields or spin–orbit coupling. The free electrons' damping isn't calculated, but taken as 0.1 eV. The transitions between bands are smeared by 0.1 eV, and their lifetimes, which would smooth peaks and dips, are left out.", "A reflectance is a flat surface's at normal incidence, and the colour is that of its mirror reflection in daylight. They and ε are means over polarisations. The film is free-standing and has that mean ε, and the sunlight is AM1.5G. The sphere is far smaller than the wavelength, and a value for a range is a mean over photon energy. The dip is the lowest clear local minimum from 390 to 750 nm, and its place is only rough.", "The lowest plasmon is taken as the first energy at which ε₁ rises through zero with an ε₂ under 2, or under 5 if that zero is sharp. The strongest peak of energy loss can lie far higher. Over 8 eV ε₁ often grazes zero, so the plasmon can be many eV wide, and another zero could have counted. Its energy hasn't been tested against measurement."], "structure": {"cell": {"a": 4.752, "b": 5.812, "c": 15.572}, "sites": [["Sr", "2a", 0, 0, 0], ["Sr", "4j", 0.5, 0, 0.3089], ["Pd", "2c", 0.5, 0.5, 0], ["As", "8l", 0, 0.2859, 0.3801]], "relaxed_in": "r²SCAN+rVV10", "starting_structure": "a calculated one from the Alexandria database"}, "values": {"unscreened_plasma_energy_of_free_electrons_eV": 1.68, "least_unscreened_plasma_energy_over_polarisations_eV": 1.0, "polarisation_of_plasmon_and_onset": "along b", "lowest_plasmon_eV": 12.92, "interband_onset_eV": null, "reflectance_percent": {"450 nm": 33, "550 nm": 32, "633 nm": 33, "650 nm": 33}, "permittivity_at_633_nm": {"ε1": 8.2, "ε2": 6.7}, "dip_in_reflectance": {"wavelength_nm": 480, "reflectance_percent": 32}, "interband_ε2": {"0.5 eV": 2.6, "0.75 eV": 4.8, "1 eV": 3.8, "1.25 eV": 7.7, "1.5 eV": 14, "2 eV": 7.0, "3 eV": 11, "5 eV": 6.9}, "colour_CIELAB": {"L*": 64, "a*": 2, "b*": -1, "C*": 2}, "sunlight_absorbed_by_an_opaque_piece_percent": 67, "daylight_through_a_10_nm_film_percent": 46, "width_of_hyperbolic_range_eV": 0.03, "absorption_of_a_small_sphere_in_water_um2_per_um3": {"400 to 700 nm": 9.3, "700 to 1350 nm": 3.0}, "mean_interband_ε2_from_800_to_2500_nm": 6.4}, "ground_state": {"method": "r²SCAN+rVV10", "program": "dft", "energy_above_hull_meV_per_atom": 50, "magnetic_order": "none"}, "notes_on_the_results": {"notes": ["The free electrons' plasma energy is 1.68 eV (1.4 along a, 2.3 along b and 1.0 along c). The plasmon is given for light polarised along b, where the crystal conducts best. That polarisation's ε₁ first rises through zero at 0.52 eV, but with an ε₂ of 7.4 that is too damped to count as a plasmon. The lowest zero that is sharp, or has little loss, is the plasmon at 12.92 eV.", "Up to 8 eV, the mean ε₂ of the transitions between bands has local peaks of 14 at 1.5 eV and 11 at 3.1 eV. For light polarised along b, the ε₂ of the transitions between bands is already over 1 at 0.3 eV, the lowest energy that is looked at, so no onset is given. A clear window, in which it stays under 1 just above the plasmon, is looked for only where the plasmon lies under 5 eV.", "At 633 nm, by axis, ε is 6.7 + 1.2i along a, 2.9 + 11i along b and 15 + 8.0i along c. Depending on the polarisation, it reflects 20% along a, 39% along b and 38% along c, a contrast of 19 points.", "Between 0.5 and 5 eV, a small sphere of it in water absorbs with its most prominent peak at 0.51 eV, where its cross-section for each volume is 6.3 μm² per μm³ and ε is −2.4 + 4.7i for the polarisation that absorbs most. By 5 eV that cross-section has risen further, to 55. The sphere's plasmon needs ε₁ near −3.5 and a small ε₂.", "From 3.44 eV to 6.66 eV, ε₁ is negative for one polarisation and positive for another, and that is the widest of several such stretches. But to count as hyperbolic it has to be larger in size than ε₂ in both, and no such range is 0.05 eV wide. Within that stretch it comes nearest at 3.92 eV, where ε is 7.7 + 7.5i along a, −6.0 + 9.1i along b and 4.6 + 7.7i along c."]}, "run_times": {"this_property": ["r²SCAN+rVV10 single point with independent-particle optics (8 atoms, 288 k-points, 144-point k-mesh for the optics, 135 bands, k·p interpolation between the k-points): 64 s on 4 vCPUs (AMD EPYC)."]}}